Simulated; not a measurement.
{"formula": "Ti2AuGa", "space_group": "P4/mmm", "property": "magnetic ground state among collinear orders", "method": {"name": "r²SCAN", "program": "dft", "known_error": "On metals with no moment on V to Ni or in an f shell in our tests, it told rightly whether a magnet has a net moment or is an antiferromagnet in 4 of 7, gave moments to 7 of 18 that have no magnetic order, and made weak magnets' moments several times too large. Its competing phases and elements may have used any of our builds. Put on one zero, their energies agreed within 0.13 meV per atom in nine of ten, but about one magnetic run in fifty ended in another state."}, "notes": ["The moments are spins alone, and a site's is that within a sphere whose radius is about 0.4 of its atom's shortest bond.", "The values with spin–orbit coupling rest on a further run, with no atom moved and the spins started along c. All the others leave it out.", "The polarisation is averaged over about 0.1 eV.", "r²SCAN can give a metal moments that are too large, or that the real one lacks, and can choose the wrong order."], "caution": "Some of these results are doubtful; see the notes after them.", "values": {"magnetic_order": "ferromagnetic", "kind_of_order_is_decided_in_this_method": false, "net_moment_μB_per_formula_unit": 1.91, "magnetisation_T": 0.34, "site_moments_μB": {"Ti": 0.78, "Au": 0.05}, "spin_polarisation_at_fermi_level_percent": 29, "with_spin_orbit": {"sizes_of_spin_moments_μB": {"Ti": 0.76}, "net_spin_moment_μB_per_formula_unit": 1.84}, "without_it_on_the_same_k_points": {"sizes_of_spin_moments_μB": {"Ti": 0.76}, "net_spin_moment_μB_per_formula_unit": 1.84}, "list_of_orders": [{"order": "parallel spins", "energy_meV_per_magnetic_atom": 0}, {"order": "spins opposed in none of the Ti–Ti pairs at 2.85 Å and 1/3 at 4.02 Å", "energy_meV_per_magnetic_atom": 0.1}, {"order": "spins opposed in half of the Ti–Ti pairs at 2.85 Å and 1/3 at 4.02 Å", "energy_meV_per_magnetic_atom": 14.5}, {"order": "spins opposed in 1/4 of the Ti–Ti pairs at 2.85 Å and 1/3 at 4.02 Å", "energy_meV_per_magnetic_atom": 16.5}, {"order": "spins opposed in all of the Ti–Ti pairs at 2.85 Å and none at 4.02 Å (0.3 μB on Ti)", "energy_meV_per_magnetic_atom": 87}]}, "structure": {"cell": {"a": 4.02, "c": 4.028}, "sites": [["Ti", "2e", 0, 0.5, 0.5], ["Au", "1a", 0, 0, 0], ["Ga", "1c", 0.5, 0.5, 0]], "relaxed_in": "r²SCAN", "starting_structure": "a calculated one from the Alexandria database"}, "ground_state": {"method": "r²SCAN", "program": "dft", "energy_above_hull_meV_per_atom": 0}, "notes_on_the_results": {"notes": ["By their coarse meshes of k-points, the list's energies can be several meV off.", "The magnetic order is undecided, since the lowest states are too close to rank with confidence. One of them has opposed spins and no net moment, and the values are for another.", "No state is clearly lower than this one, of those found from 11 collinear starts. The list's distances and energies, per Ti, are from rougher runs with fewer k-points, on the structure relaxed from parallel spins. With the two compared states relaxed and with the full k-points, the best other state lies 0.1 meV per Ti lower. That is so slight that parallel spins are shown by convention. The list leaves out further states, from +19.6 up."]}}